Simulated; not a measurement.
{"formula": "EuSc3(BO3)4", "space_group": "C2/c", "property": "magnetic ground state among collinear orders", "method": {"name": "r²SCAN", "program": "dft", "known_error": "On compounds whose moments are Eu's in our tests, it told rightly whether a magnet has a net moment or is an antiferromagnet in 40 of 65, gave a net moment to 25 of the 51 antiferromagnets, and gave moments to all 6 that have no magnetic order. Its competing phases and elements may have used any of our builds. Put on one zero, their energies agreed within 0.13 meV per atom in nine of ten, but about one magnetic run in fifty ended in another state."}, "notes": ["The moments are spins alone, and a site's is that within a sphere whose radius is about 0.4 of its atom's shortest bond.", "r²SCAN puts Eu's filled 4f levels too high, which narrows the gap of a compound of divalent Eu or closes it, and its volume can be 5% too small. It also binds trivalent Eu too weakly, by about 0.6 eV for each Eu atom beyond its usual error, in our test against measurement.", "Beside the open 4f shell of trivalent Ce, Eu or Yb, the gap in r²SCAN usually opens at the 4f levels, and was 4 to 8 times too narrow in our tests on five oxides."], "caution": "Some of these results are doubtful; see the notes after them.", "values": {"magnetic_order": "ferromagnetic", "kind_of_order_is_decided_in_this_method": false, "net_moment_μB_per_formula_unit": 6.0, "magnetisation_T": 0.32, "site_moments_μB": {"Eu": 6.03}, "list_of_orders": [{"order": "parallel spins", "energy_meV_per_magnetic_atom": 0}, {"order": "spins opposed in half of the Eu–Eu pairs at 6.08 Å, none at 6.23 Å and half at 7.45 Å", "energy_meV_per_magnetic_atom": 0.0}, {"order": "spins opposed in all of the Eu–Eu pairs at 6.08 Å, none at 6.23 Å and all at 7.45 Å", "energy_meV_per_magnetic_atom": 0.1}, {"order": "spins opposed in half of the Eu–Eu pairs at 6.08 Å, half at 6.23 Å and none at 7.45 Å", "energy_meV_per_magnetic_atom": 0.5}]}, "structure": {"cell": {"a": 7.599, "b": 9.876, "c": 12.04, "beta": 105.32}, "sites": [["Eu", "4e", 0, 0.0421, 0.25], ["Sc", "4e", 0, 0.5703, 0.25], ["Sc", "8f", 0.0479, 0.2493, 0.5272], ["B", "8f", 0.2023, 0.3026, 0.2253], ["B", "8f", 0.2422, 0.0239, 0.9977], ["O", "8f", 0.065, 0.2382, 0.1465], ["O", "8f", 0.0928, 0.0869, 0.9263], ["O", "8f", 0.1171, 0.4036, 0.932], ["O", "8f", 0.1665, 0.2787, 0.7057], ["O", "8f", 0.2095, 0.4401, 0.2412], ["O", "8f", 0.2526, 0.3847, 0.5051]], "relaxed_in": "r²SCAN", "starting_structure": "a measured one from the Crystallography Open Database"}, "ground_state": {"method": "r²SCAN", "program": "dft", "energy_above_hull_meV_per_atom": 11}, "notes_on_the_results": {"notes": ["By their coarse meshes of k-points, the list's energies can be several meV off.", "The lowest orders that were compared lie within 1 meV per magnetic atom of each other, so in this method the crystal would order only below about 10 K, if at all, unless other pairs of spins couple more strongly.", "In a separate calculation of its elastic constants at 0 K, a strain lowered the structure's energy, so it came out mechanically unstable. These values are for it undistorted.", "Its Eu has a moment of about 6 μB, which marks it as trivalent, or nearly so. The real trivalent ion has no moment in its ground state, since its orbital moment, which is left out here, cancels its spin. r²SCAN also puts its one empty majority-spin 4f level at or just above the Fermi level, which closes any real gap or makes it far too narrow.", "The magnetic order is undecided, since the lowest states are too close to rank with confidence. One of them has opposed spins and no net moment, and the values are for another.", "This is the lowest state found from ten collinear starts. The list's distances and energies, per Eu, are from rougher runs with fewer k-points, on the structure relaxed from parallel spins. The list leaves out further states, from +0.6 up."]}}